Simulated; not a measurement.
{"formula": "Ba6CuAg3", "space_group": "P2_1/m", "property": "relaxed structure and formation energy", "method": {"name": "r²SCAN", "program": "dft", "known_error": "On alloys and other crystals with few anions or none in our tests, it missed measured formation enthalpies by 0.05 eV per atom and volumes by 1.5% on average. Its competing phases and elements may have used any of our builds. Put on one zero, their energies agreed within 0.13 meV per atom in nine of ten, but about one magnetic run in fifty ended in another state."}, "notes": ["A learned potential took the relaxation's first steps, and DFT finished it. No distortion of lower symmetry was looked for, except any that an order of spins or orbitals brings, so the crystal may be unstable against one.", "The hull is built from a list of measured and predicted phases of these elements, in the same method. Most of those were relaxed by a learned potential and then loosely by DFT, which in a few left the potential's cell as it was.", "In our tests the cohesive energies of 22 transition metals missed by 0.4 eV per atom on average, and a compound carries its elements' errors in proportion.", "The states at the Fermi level are averaged over about 0.1 eV.", "A label such as Ba1 counts that element's sites, in the structure's order.", "The formation energy is relative to bcc Ba, fcc Cu and fcc Ag.", "Our list of phases has no other structure of this formula, so none was compared.", "r²SCAN can give a metal moments that are too large, or that the real one lacks, and can choose the wrong order."], "caution": "Some of these results are doubtful; see the notes after them.", "structure": {"cell": {"a": 12.781, "b": 4.658, "c": 15.551, "beta": 113.12}, "sites": [["Ba", "2e", 0.0189, 0.25, 0.391], ["Ba", "2e", 0.0581, 0.25, 0.9011], ["Ba", "2e", 0.4023, 0.25, 0.5921], ["Ba", "2e", 0.6544, 0.25, 0.9012], ["Ba", "2e", 0.665, 0.25, 0.1979], ["Ba", "2e", 0.7379, 0.25, 0.6759], ["Cu", "2e", 0.4097, 0.25, 0.2626], ["Ag", "2e", 0.1755, 0.25, 0.1522], ["Ag", "2e", 0.4317, 0.25, 0.9764], ["Ag", "2e", 0.804, 0.25, 0.4654]], "relaxed_in": "r²SCAN", "before_relaxation": {"source": "a calculated one from the Alexandria database", "space_group": "P2_1/m", "cell": {"a": 12.854, "b": 4.678, "c": 15.543, "beta": 112.43}, "sites": [["Ba", "2e", 0.0197, 0.25, 0.391], ["Ba", "2e", 0.062, 0.25, 0.9021], ["Ba", "2e", 0.4056, 0.25, 0.5894], ["Ba", "2e", 0.6541, 0.25, 0.8981], ["Ba", "2e", 0.6615, 0.25, 0.1994], ["Ba", "2e", 0.7398, 0.25, 0.6734], ["Cu", "2e", 0.4111, 0.25, 0.2677], ["Ag", "2e", 0.1675, 0.25, 0.1534], ["Ag", "2e", 0.4284, 0.25, 0.9754], ["Ag", "2e", 0.8038, 0.25, 0.4644]]}}, "values": {"formation_energy_eV_per_atom": -0.112, "energy_above_hull_meV_per_atom": 56, "cohesive_energy_eV_per_atom": 2.58, "band_gap_eV": 0.0, "states_at_fermi_level_per_eV_per_atom": 0.67, "unenhanced_sommerfeld_coefficient_mJ_per_K2_per_mol_of_atoms": 1.58, "density_g_per_cm3": 4.72, "volume_Å3_per_atom": 42.57, "magnetic_order": "ferromagnetic", "kind_of_order_is_decided_in_this_method": false, "net_moment_μB_per_formula_unit": 0.58, "dimensions_of_bonding": 3, "is_polar": false, "nearest_neighbours_Å": {"Cu–Ag": 2.81, "Ag–Ag": 2.83, "Ba–Cu": 3.31, "Ba–Ag": 3.37}, "neighbours": {"Ba1": "3 Ag (1 at 3.37 and 2 at 3.40 Å) and 5 Ba (2 at 4.29, 2 at 4.33 and 1 at 4.34 Å)", "Ba2": "4 Ag (1 at 3.59, 2 at 3.62 and 1 at 4.45 Å) and 7 Ba at 4.21 to 4.66 Å", "Ba3": "2 Ag at 3.37 Å, 2 Cu at 3.47 Å and 6 Ba at 3.96 to 4.62 Å", "Ba4": "2 Cu at 3.31 Å, 5 Ag (2 at 3.45, 1 at 3.48 and 2 at 3.50 Å) and 5 Ba (1 at 4.04 and 4 at 4.42 Å)", "Ba5": "4 Ag (2 at 3.42, 1 at 3.56 and 1 at 3.83 Å), 1 Cu at 3.77 Å and 5 Ba (1 at 4.34, 2 at 4.36 and 2 at 4.42 Å)", "Ba6": "2 Cu at 3.36 Å, 3 Ag (2 at 3.39 and 1 at 3.69 Å) and 5 Ba at 3.96 to 4.33 Å", "Cu": "1 Ag at 2.81 Å and 7 Ba at 3.31 to 3.77 Å", "Ag1": "1 Cu at 2.81 Å and 7 Ba at 3.39 to 3.62 Å", "Ag2": "2 Ag at 2.83 Å (111° apart) and 7 Ba (6 at 3.42 to 3.56 and 1 at 4.45 Å)", "Ag3": "7 Ba at 3.37 to 3.83 Å"}, "lowest_mixture_of_other_formulas": [{"formula": "BaAg", "space_group": "Pnma", "share_of_atoms": 0.6, "formation_energy_eV_per_atom": -0.267, "structure_is_from": "the Materials Project"}, {"formula": "BaCu", "space_group": "P6_3/mmc", "share_of_atoms": 0.2, "formation_energy_eV_per_atom": -0.039, "structure_is_from": "the Materials Project"}, {"formula": "Ba", "share_of_atoms": 0.2}], "energy_above_that_mixture_meV_per_atom": 56}, "notes_on_the_results": {"notes": ["The magnetic order is undecided, since a rougher run with opposed spins, which are slight within the atomic spheres, ended near or below parallel spins and wasn't followed up."]}, "run_times": {"relaxation_and_ground_state": ["The learned potential PET-MAD, first guess at the structure, which DFT may not use (20 atoms): 10 s on 4 vCPUs (AMD EPYC).", "r²SCAN single point, 10 runs: from 18 s (20 atoms, 48 k-points, light settings) to 3.6 min (40 atoms, 24 k-points, spin-polarised, light settings) on 16 vCPUs, summing to 18 min.", "r²SCAN relaxation, 4 runs (20 atoms): from 60 s (48 k-points, 6 steps) to 4.9 min (140 k-points, spin-polarised, 2 steps) on 16 vCPUs (Intel Xeon), summing to 10 min.", "r²SCAN single point with band energies (20 atoms, 140 k-points, bands at 117 k-points, spin-polarised): 6.8 min on 16 vCPUs (Intel Xeon).", "Together these used 9.4 vCPU-hours."]}}